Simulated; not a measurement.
{"formula": "La2Mg4CuAu", "space_group": "Amm2", "property": "plasma frequency and Fermi velocity", "method": {"name": "r²SCAN", "program": "The DFT code and BoltzTraP2 26.3.1", "known_error": "In our tests on 28 metals, its plasma frequencies missed the measured ones by 13% in the median and were mostly too high, most of all in the magnets Fe and FeSn, at 1.7 and 2.6 times the measured."}, "notes": ["BoltzTraP2 interpolated the bands from 460 irreducible k-points. The sums over the Fermi surface are at 300 K, without spin–orbit coupling. The plasma frequency is Drude's, unscreened. All electrons are taken to have one mean free path λ, which isn't calculated. Correlations that make electrons heavier are left out."], "values": {"plasma_frequency_eV": 3.43, "rms_fermi_velocity_1e5_m_per_s": 4.41, "resistivity_times_mean_free_path_1e-16_ohm_m2": 19.3, "lowest_plasma_frequency_eV": 3.14, "highest_plasma_frequency_eV": 3.92, "resistivity_times_mean_free_path_along_best_axis_1e-16_ohm_m2": 15.2, "resistivity_times_mean_free_path_along_worst_axis_1e-16_ohm_m2": 23.1}, "structure": {"cell": {"a": 8.145, "b": 4.548, "c": 10.414}, "sites": [["La", "2a", 0, 0, 0], ["La", "2b", 0.5, 0, 0.1117], ["Mg", "4c", 0.1909, 0, 0.707], ["Mg", "4c", 0.3014, 0, 0.401], ["Cu", "2a", 0, 0, 0.2852], ["Au", "2b", 0.5, 0, 0.823]], "relaxed_in": "r²SCAN", "starting_structure": "a calculated one from the Open Quantum Materials Database"}, "ground_state": {"method": "r²SCAN", "program": "dft", "energy_above_hull_meV_per_atom": 3, "magnetic_order": "none"}, "notes_on_the_results": {"notes": ["The plasma frequency is 3.92 eV along b, 3.18 along c and 3.14 along a, with a root mean square of 3.43. On their own k-mesh, these sums have 0.56 states per eV and atom at the Fermi level.", "The resistivity times λ is 15.2 × 10⁻¹⁶ Ω m² along b, 21.6 along c and 23.1 along a, with a harmonic mean of 19.3."]}, "run_times": {"this_property": ["r²SCAN single point with band energies (8 atoms, 240 k-points, bands at 75 k-points): 30 s on 4 vCPUs (AMD EPYC).", "r²SCAN single point with band energies, 4 runs (8 atoms, 240 k-points): from 17 s (bands at 193 k-points) to 32 s (bands at 320 k-points) on 16 vCPUs, summing to 96 s.", "BoltzTraP2, band interpolation and Boltzmann transport, 3 runs (8 atoms, 5 bands): from 4 s (193 irreducible k-points) to 5 s (460 irreducible k-points) on 4 vCPUs (AMD EPYC), summing to 14 s.", "Together these used 29 vCPU-minutes."]}}